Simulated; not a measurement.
{"formula": "La4Cu4O4SeS3", "space_group": "P4mm", "property": "band gap under pressure", "method": {"name": "r²SCAN, from cells of slightly less and more volume with the shape and atoms relaxed, at 0 K", "program": "dft", "known_error": "In our tests of r²SCAN on nine mostly stiff crystals without moments, the gap's dE/d ln V was on average 1.0 eV from the measured one and its dE/dP 7 meV per GPa, though a soft crystal's error per GPa can be many times that."}, "notes": ["The remaining notes are on the crystal's structure and ground state.", "r²SCAN binds monovalent Cu in oxides too weakly against divalent Cu and the metal, by about 0.1 eV for each Cu atom in our test against measurement. So it makes Cu₂O unstable against CuO and Cu, though the real one is stable.", "r²SCAN puts Cu's and Ag's filled d levels too high, so such a compound's gap is typically 0.6 to 1.1 eV too narrow, and can close."], "caution": "Some of these results are doubtful; see the notes after them.", "structure": {"cell": {"a": 5.662, "c": 8.597}, "sites": [["La", "1a", 0, 0, -0.0023], ["La", "1b", 0.5, 0.5, 0], ["La", "2c", 0.5, 0, 0.2916], ["Cu", "4d", 0.263, 0.263, 0.6541], ["O", "4d", 0.2499, 0.2499, 0.1451], ["Se", "1a", 0, 0, 0.4892], ["S", "1b", 0.5, 0.5, 0.4838], ["S", "2c", 0.5, 0, 0.8068]], "relaxed_in": "r²SCAN", "starting_structure": "a calculated one from the Materials Project"}, "values": {"gap_slope_with_pressure_meV_per_GPa": -7.9, "gap_slope_with_log_volume_eV": 0.68, "least_direct_gap_slope_with_log_volume_eV": null, "hydrostatic_bulk_modulus_GPa": 86.1}, "ground_state": {"method": "r²SCAN", "program": "dft", "energy_above_hull_meV_per_atom": 1, "band_gap_eV": 1.91, "magnetic_order": "none"}, "notes_on_the_results": {"notes": ["With 2% less and more volume (steps of 0.02 in ln V), and the shape and atoms relaxed, the pressure changes by +1.80 and −1.64 GPa, which is a bulk modulus of 86.1 GPa. Each 1% of volume changes a by 0.25% and c by 0.50%.", "The r²SCAN gap changes by −16 meV when squeezed and by +11 meV when stretched, so dE/d ln V is 0.68 eV and dE/dP is −7.9 meV per GPa.", "The least direct gap is given no slope, since the cell folds the bands of a smaller one.", "A slope of under 1 eV in the volume is within the method's error, so even its sign is unsure."]}, "run_times": {"this_property": ["r²SCAN relaxation in a fixed cell, 5 runs (16 atoms, 150 k-points): from 18 s (2 steps) to 34 s (5 steps) on 16 vCPUs (AMD EPYC), summing to 2.1 min.", "r²SCAN single point with band energies, 3 runs (16 atoms, 36 k-points, bands at 15 k-points): 18 to 20 s each on 4 vCPUs (AMD EPYC), summing to 56 s.", "Together these used 37 vCPU-minutes."]}}